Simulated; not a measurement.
{"material": "amorphous SiO₂/largely crystalline HfO₂ with an oxide layer of 75% Cs and 25% Mg", "family": "dipole layers between amorphous silica and largely crystalline hafnia", "design": {"dopant": "Cs", "codopant": "Mg", "share": 25}, "added_cations_1e14_per_cm2": {"Cs": 5.44, "Mg": 1.81}, "method": "Learned potentials made this structure. NEP89 quenched the two films, and PET-MAD relaxed them, and then, with every mass set to 25 u, melted the middle of the stack at 5000 K, held it at 3200 K for 4.5 ps, cooled it to 1400 K in 9 ps and then to 100 K, and relaxed it. r²SCAN at 500 eV (PAW, Γ point, dipole correction) then relaxed it for up to 12 steps, towards 0.12 eV/Å. Atoms tagged 0 stayed where the potentials put them, and those tagged 2 moved as one body. The undoped stacks' and crystalline oxides' values were calculated beforehand in the DFT code, with the same PAW files. A threshold shift is the vacuum step of a blank, which is the same stack with a layer of HfO₂, less this stack's.", "check_against_measurements": "This method missed its check: for six elements, differences between mean shifts were 0.32 V off, where 0.25 was allowed and predicting no change gives 0.44. That supports a large change's direction, and not its size. The other quantities are unchecked. No measured shift was compared for Cs.", "limits": "There is no silicon channel, gate metal or fixed charge, and the layer was put at the interface by hand. The potentials have no explicit long-range electrostatics. PET-MAD's energies favour large dipoles more than r²SCAN's do, so it probably exaggerates differences between layers. The slab's free faces can set its gap. The melt's height is fixed by an assumed volume for each oxide, which the added thickness mostly repeats.", "note": "This is one small glass. Its step scatters from glass to glass by 0.6 to 1.2 V, depending on the layer, so only the mean of many is a prediction. A state's shares are as the DFT code divides it among the atoms, and another division would give other shares.", "zero_of_the_shifts": "The blank only adds HfO₂ to HfO₂, which should shift nothing, yet its vacuum step lies 0.26 ± 0.05 V from that of the stack with no layer, for an unknown cause. So the zero of these shifts is unsure by about that much, and those from the blank were mostly more negative than the measured ones.", "threshold_shift_of_all_cells_V": {"mean": -1.752, "standard_error": 0.116, "cells": 122, "mean_from_the_stack_with_no_layer": -1.481}, "r2SCAN": {"vacuum_step_hafnia_less_silica_eV": 3.68, "slab_gap_eV": 0.555, "highest_filled_state_shares": {"Si": 0.0, "O": 0.92, "Hf": 0.05, "Cs": 0.03, "Mg": 0.0}, "lowest_empty_state_shares": {"Si": 0.31, "O": 0.67, "Hf": 0.0, "Cs": 0.02, "Mg": 0.0}, "threshold_shift_V": -5.655, "largest_force_left_eV_per_angstrom": 0.079, "dopants": {"Cs": {"effective_coordination_number": 5.3, "oxygen_bond_angstrom": 3.027, "share_of_its_oxygens_on_Si": 0.52, "share_of_its_oxygens_on_Hf": 0.48}, "Mg": {"effective_coordination_number": 4.41, "oxygen_bond_angstrom": 1.99, "share_of_its_oxygens_on_Si": 0.22, "share_of_its_oxygens_on_Hf": 0.78}}, "Si_O_Si_bridges": 47, "oxygens_on_one_Si": 2, "O_O_bonds": 0}, "structure_from_the_learned_potentials": {"cell_angstrom": [10.5, 10.5, 30.0], "elements": "Si Si O O O Si O Si Si O O Si O O Si O O O O O O Si O O Si Si Si Si O O O Si O O O O Si O Si O O O O O Si O O O Si O O Si O Si O O Si O O O Si O Si O O O O O Si O Si O O O O Hf O Hf O Hf O O Hf O Hf Hf O O Hf O O O Hf O Hf O Hf O O O Hf O Hf O Hf Hf O Hf O O O O O O O O O O O O Hf O O O O Hf Hf O O Hf O O O Hf Hf Hf O Hf O O Hf O O O O Cs Cs O Cs Cs Mg Mg Cs O Cs O O", "tags": "0110110001000111101101101011110110011101111111001001001110100000110001002121111122221222211212122111112211122121112121212212121212222122211122111111111111111", "positions_angstrom": [[5.265, 9.789, 6.289], [7.521, 5.804, 9.292], [0.904, 8.16, 14.318], [4.364, 3.748, 6.694], [8.659, 5.454, 10.412], [1.242, 4.458, 12.718], [2.082, 4.79, 7.345], [4.171, 7.804, 8.303], [0.012, 1.104, 7.016], [3.591, 9.666, 12.012], [4.382, 6.175, 8.022], [0.307, 8.926, 6.025], [2.952, 1.602, 7.499], [9.276, 1.287, 12.75], [9.306, 8.189, 11.506], [7.972, 3.463, 13.224], [6.699, 5.584, 12.346], [5.263, 8.869, 7.667], [9.479, 3.108, 11.002], [9.923, 9.566, 12.041], [6.665, 4.502, 8.815], [3.685, 8.143, 11.469], [1.78, 2.922, 9.242], [0.81, 10.486, 6.128], [10.47, 0.206, 13.088], [8.231, 9.89, 6.262], [1.103, 7.222, 13.092], [6.51, 7.025, 11.66], [1.376, 5.719, 13.676], [1.411, 0.698, 12.407], [0.596, 0.721, 8.514], [6.681, 3.989, 12.438], [0.119, 3.483, 13.36], [3.448, 6.298, 5.653], [4.139, 8.991, 5.363], [7.735, 8.042, 11.947], [2.808, 0.517, 11.632], [6.692, 3.161, 10.988], [2.056, 1.378, 8.832], [2.365, 7.432, 12.034], [9.308, 8.262, 9.862], [10.472, 0.077, 14.649], [6.477, 6.8, 10.039], [5.251, 3.57, 13.085], [9.981, 4.515, 10.367], [3.906, 1.657, 11.98], [1.498, 8.148, 5.234], [10.365, 4.466, 8.821], [9.338, 2.853, 12.612], [6.758, 9.815, 5.603], [2.825, 8.132, 7.444], [5.715, 3.528, 9.718], [8.307, 6.558, 8.114], [2.994, 7.885, 5.836], [3.868, 8.062, 9.866], [2.689, 0.516, 10.012], [4.033, 3.26, 12.044], [8.932, 0.849, 6.653], [10.248, 7.068, 12.15], [9.318, 9.075, 5.335], [3.603, 5.219, 6.914], [0.397, 2.699, 6.906], [4.455, 2.186, 7.301], [5.073, 0.924, 6.464], [4.368, 3.944, 10.569], [0.79, 4.895, 11.222], [5.297, 2.321, 8.7], [10.45, 8.149, 7.443], [1.056, 3.74, 8.014], [5.079, 7.608, 12.14], [9.045, 8.014, 8.272], [8.076, 9.159, 7.695], [2.166, 5.669, 24.707], [5.478, 6.964, 20.266], [9.162, 5.669, 24.703], [5.764, 8.63, 19.115], [2.172, 3.326, 17.208], [3.884, 5.707, 20.692], [9.357, 8.347, 17.156], [7.452, 0.592, 20.645], [9.155, 2.86, 24.763], [2.161, 0.419, 24.713], [0.413, 1.711, 24.341], [0.417, 0.457, 22.757], [1.987, 3.348, 19.082], [9.168, 9.548, 23.243], [9.167, 0.42, 24.714], [0.412, 3.183, 22.954], [3.914, 6.959, 24.339], [9.164, 1.812, 21.024], [7.41, 4.504, 19.144], [5.663, 8.109, 24.766], [7.41, 5.965, 20.505], [5.659, 0.418, 24.699], [0.505, 6.017, 20.602], [7.422, 0.452, 22.757], [2.165, 4.296, 23.235], [9.161, 7.04, 20.77], [0.294, 4.598, 19.176], [5.701, 4.537, 21.147], [9.114, 3.262, 19.649], [3.852, 9.444, 19.138], [9.159, 4.294, 23.237], [7.4, 5.705, 22.757], [7.494, 7.53, 16.623], [3.945, 0.527, 20.509], [2.134, 9.872, 21.16], [5.657, 4.299, 23.24], [2.166, 2.861, 24.764], [2.124, 4.514, 21.096], [2.164, 8.111, 24.765], [0.419, 9.905, 19.071], [0.513, 7.353, 19.088], [2.254, 1.742, 20.376], [7.418, 8.429, 22.954], [9.16, 9.773, 21.044], [5.659, 5.667, 24.717], [7.555, 7.292, 18.847], [3.902, 0.45, 22.752], [9.106, 4.571, 21.158], [5.665, 9.54, 23.236], [5.656, 2.859, 24.764], [2.405, 6.997, 20.618], [3.915, 8.426, 22.946], [7.872, 8.689, 15.028], [3.909, 1.71, 24.333], [5.692, 3.105, 19.596], [3.911, 3.173, 22.938], [5.694, 1.78, 21.06], [7.413, 6.958, 24.341], [0.417, 8.429, 22.944], [0.418, 5.706, 22.752], [7.406, 3.179, 22.944], [0.448, 0.693, 20.573], [0.417, 6.963, 24.335], [2.166, 9.547, 23.237], [3.918, 5.702, 22.755], [9.347, 8.496, 19.242], [5.653, 8.252, 17.138], [5.728, 9.75, 21.024], [7.409, 1.713, 24.335], [9.169, 8.109, 24.766], [7.452, 2.053, 19.124], [0.162, 2.108, 18.973], [3.969, 4.402, 19.156], [0.061, 5.423, 16.446], [8.361, 1.052, 16.607], [4.42, 1.727, 18.875], [7.923, 0.599, 10.017], [4.527, 4.966, 16.276], [9.809, 8.833, 15.296], [2.009, 8.634, 19.622], [5.364, 9.697, 14.596], [2.683, 3.787, 12.671], [2.229, 0.514, 16.796], [7.438, 5.785, 15.956], [7.442, 9.842, 19.017]]}, "structure_after_r2SCAN": {"cell_angstrom": [10.5, 10.5, 30.0], "elements": "Si Si O O O Si O Si Si O O Si O O Si O O O O O O Si O O Si Si Si Si O O O Si O O O O Si O Si O O O O O Si O O O Si O O Si O Si O O Si O O O Si O Si O O O O O Si O Si O O O O Hf O Hf O Hf O O Hf O Hf Hf O O Hf O O O Hf O Hf O Hf O O O Hf O Hf O Hf Hf O Hf O O O O O O O O O O O O Hf O O O O Hf Hf O O Hf O O O Hf Hf Hf O Hf O O Hf O O O O Cs Cs O Cs Cs Mg Mg Cs O Cs O O", "tags": "0110110001000111101101101011110110011101111111001001001110100000110001002121111122221222211212122111112211122121112121212212121212222122211122111111111111111", "positions_angstrom": [[5.265, 9.789, 6.289], [7.559, 5.78, 9.308], [1.3, 8.196, 14.134], [4.364, 3.748, 6.694], [8.684, 5.401, 10.418], [1.248, 4.36, 12.721], [2.082, 4.79, 7.345], [4.171, 7.804, 8.303], [0.012, 1.104, 7.016], [3.593, 9.638, 11.973], [4.382, 6.175, 8.022], [0.307, 8.926, 6.025], [2.952, 1.602, 7.499], [9.305, 1.204, 12.79], [9.497, 8.17, 11.485], [7.953, 3.367, 13.218], [6.717, 5.542, 12.367], [5.263, 8.869, 7.667], [9.456, 3.029, 11.003], [10.052, 9.575, 11.978], [6.665, 4.502, 8.815], [3.856, 8.124, 11.485], [1.791, 2.922, 9.233], [0.81, 10.486, 6.128], [10.623, 0.224, 13.006], [8.231, 9.89, 6.262], [1.356, 7.147, 13.003], [6.671, 7.0, 11.706], [1.454, 5.643, 13.621], [1.451, 0.804, 12.161], [0.596, 0.721, 8.514], [6.687, 3.944, 12.448], [0.108, 3.419, 13.36], [3.448, 6.298, 5.653], [4.139, 8.991, 5.363], [7.962, 7.914, 11.996], [2.887, 0.508, 11.536], [6.7, 3.14, 10.976], [2.056, 1.378, 8.832], [2.668, 7.194, 11.976], [9.345, 8.264, 9.841], [10.912, 0.14, 14.528], [6.567, 6.804, 10.078], [5.244, 3.552, 13.064], [9.983, 4.427, 10.381], [4.035, 1.62, 11.824], [1.498, 8.148, 5.234], [10.365, 4.466, 8.821], [9.335, 2.77, 12.623], [6.758, 9.815, 5.603], [2.825, 8.132, 7.444], [5.729, 3.525, 9.722], [8.307, 6.558, 8.114], [2.994, 7.885, 5.836], [3.999, 8.085, 9.861], [2.797, 0.474, 9.906], [4.05, 3.224, 12.011], [8.932, 0.849, 6.653], [10.543, 7.084, 11.989], [9.318, 9.075, 5.335], [3.603, 5.219, 6.914], [0.397, 2.699, 6.906], [4.455, 2.186, 7.301], [5.073, 0.924, 6.464], [4.387, 3.968, 10.554], [0.8, 4.781, 11.214], [5.297, 2.321, 8.7], [10.45, 8.149, 7.443], [1.056, 3.74, 8.014], [5.314, 7.769, 12.125], [9.045, 8.014, 8.272], [8.076, 9.159, 7.695], [3.07, 5.708, 24.782], [6.386, 6.996, 20.403], [10.065, 5.708, 24.779], [6.629, 8.643, 19.272], [3.044, 3.453, 17.291], [4.783, 5.742, 20.79], [10.162, 8.42, 17.172], [8.346, 0.619, 20.735], [10.058, 2.899, 24.838], [3.064, 0.458, 24.788], [1.316, 1.75, 24.416], [1.32, 0.496, 22.832], [2.895, 3.416, 19.193], [10.072, 9.587, 23.319], [10.07, 0.46, 24.79], [1.316, 3.223, 23.03], [4.817, 6.998, 24.414], [10.067, 1.848, 21.104], [8.317, 4.534, 19.218], [6.567, 8.148, 24.841], [8.315, 5.976, 20.608], [6.563, 0.458, 24.775], [1.398, 6.062, 20.689], [8.325, 0.491, 22.832], [3.068, 4.336, 23.311], [10.053, 7.089, 20.834], [1.192, 4.637, 19.27], [6.609, 4.57, 21.212], [10.017, 3.291, 19.742], [4.746, 9.486, 19.205], [10.063, 4.334, 23.312], [8.303, 5.744, 22.832], [8.29, 7.534, 16.748], [4.829, 0.568, 20.587], [3.029, 9.918, 21.215], [6.56, 4.338, 23.315], [3.07, 2.9, 24.839], [3.024, 4.555, 21.147], [3.067, 8.15, 24.84], [1.3, 9.936, 19.137], [1.381, 7.382, 19.128], [3.147, 1.784, 20.43], [8.322, 8.469, 23.029], [10.053, 9.808, 21.087], [6.562, 5.706, 24.793], [8.434, 7.31, 18.916], [4.805, 0.489, 22.827], [10.01, 4.623, 21.223], [6.568, 9.58, 23.311], [6.56, 2.898, 24.839], [3.308, 7.028, 20.642], [4.818, 8.465, 23.022], [8.441, 8.786, 15.126], [4.812, 1.749, 24.408], [6.593, 3.129, 19.69], [4.814, 3.212, 23.014], [6.573, 1.805, 21.136], [8.316, 6.998, 24.416], [1.32, 8.469, 23.019], [1.322, 5.746, 22.827], [8.31, 3.218, 23.02], [1.341, 0.72, 20.662], [1.32, 7.002, 24.41], [3.069, 9.586, 23.313], [4.822, 5.742, 22.83], [10.216, 8.531, 19.328], [6.416, 8.126, 17.285], [6.621, 9.779, 21.089], [8.313, 1.752, 24.41], [10.072, 8.148, 24.842], [8.348, 2.075, 19.225], [1.062, 2.141, 19.033], [4.874, 4.44, 19.24], [0.952, 5.599, 16.678], [9.097, 1.04, 16.807], [5.322, 1.765, 18.925], [7.095, 0.145, 10.73], [5.416, 5.03, 16.497], [10.38, 8.918, 15.318], [2.898, 8.673, 19.689], [5.872, 9.77, 15.215], [2.652, 3.613, 12.606], [2.703, 0.678, 16.971], [8.324, 5.827, 15.988], [8.302, 9.863, 19.078]]}, "run_times": ["melt and quench of 2 cells with the learned potential PET-MAD, 64 runs (157 atoms): 2,923 to 5,324 s each on 4 vCPUs (AMD EPYC, Intel Xeon).", "r²SCAN relaxation, 126 runs (157 atoms): 111 to 1,093 s each on 16 vCPUs (AMD EPYC, Intel Xeon).", "HSE06 single point, 4 runs (157 atoms): 379 to 848 s each on 16 vCPUs (AMD EPYC, Intel Xeon)."]}